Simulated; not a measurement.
{"formula": "Zr2FePt9", "space_group": "P4/mmm", "property": "orbital make-up of the electronic states", "method": {"name": "r²SCAN, with Löwdin's projections of the states", "program": "our DFT code", "known_error": "In our tests on 61 crystals, our DFT code and VASP agreed within 0.05 eV on a centre and 1 point on a share nine times in ten, but another choice of orbitals often changes a share by 10 to 60% of itself, and typically moves a centre by 0.1 eV, or by 0.3 for an early metal's d and 0.7 for a metal's p."}, "notes": ["Our DFT code projects the states on free atoms' orbitals, made orthogonal by Löwdin's method, and our own script averages over energy, so counts and shares are approximate.", "A shell's centre is the mean energy of the middle 80% of its filled states, over all its element's atoms, and its marks are the means around their 10% and 90% points. Its count includes its share of the bonds, so a formally empty shell has one too.", "Energies are from the Fermi level, and states are counted down to −12 eV, or −17 for Zr 4d. A shell may have gaps between its marks, so its centre is a mean and needn't be a level. Weight in a distant band can pull a mark far out, and the centre too.", "Densities of states are of both spins, and are converged to about 5%, except beside narrow peaks and in dips. Those at the Fermi level are averaged over about 0.1 eV, so beside a steep edge they take in its tail.", "The rest of the states lies in shells that aren't named, such as most elements' outer s, or in no orbital, as between the atoms. Most metals' empty p shells aren't projected on, so their neighbours' counts and shares take in part of that weight.", "These states are calculated without spin–orbit coupling, which would split Pt 5d.", "The remaining notes are on the crystal's structure and ground state.", "r²SCAN puts the magnetic metals Cr, Fe and Co too low in energy beside many of their compounds, so one that has been made can seem unstable, most of all where that element is among its competing phases.", "r²SCAN can give a metal moments that are too large, or that the real one lacks, and can choose the wrong order."], "values": {"filled_shells": {"Zr 4d": {"electrons_per_atom": 2.9, "centre_eV": -3.87, "lower_mark_eV": -6.5, "upper_mark_eV": -1.1}, "Fe 3d": {"electrons_per_atom": 6.3, "centre_eV": -4.44, "lower_mark_eV": -6.2, "upper_mark_eV": -1.6}, "Pt 5d": {"electrons_per_atom": 9.0, "centre_eV": -3.66, "lower_mark_eV": -6.0, "upper_mark_eV": -1.3}}, "states_at_the_fermi_level_per_eV_per_atom": 0.35, "mean_states_per_eV_per_atom_in_ranges_from_the_fermi_level": {"−1.5 to 0 eV": 0.72, "−0.3 to 0 eV": 0.52, "0 to 0.3 eV": 0.27, "0 to 1.5 eV": 0.51}, "shares_at_the_fermi_level_percent": {"Pt 5d": 83, "Fe 3d": 7, "Zr 4d": 4, "the rest": 6}, "states_at_the_fermi_level_per_eV_per_atom_of_its_element": {"Zr 4d": 0.077, "Fe 3d": 0.29, "Pt 5d": 0.38}}, "structure": {"cell": {"a": 3.984, "c": 11.905}, "sites": [["Zr", "2g", 0, 0, 0.3275], ["Fe", "1a", 0, 0, 0], ["Pt", "1c", 0.5, 0.5, 0], ["Pt", "2e", 0, 0.5, 0.5], ["Pt", "2h", 0.5, 0.5, 0.3307], ["Pt", "4i", 0, 0.5, 0.1607]], "relaxed_in": "r²SCAN", "starting_structure": "a calculated one from the Alexandria database"}, "ground_state": {"method": "r²SCAN", "program": "our DFT code", "energy_above_hull_meV_per_atom": 3, "magnetic_order": "antiferromagnetic"}, "notes_on_the_results": {"notes": ["Within 1.5 eV of the Fermi level the density of states, per eV and atom and averaged over about 0.1 eV, is highest (1.13) at the upper end of that range. Within 1.5 eV of the Fermi level it is lowest (0.14) at +1.00 eV."]}, "run_times": {"this_property": ["Our DFT code, r²SCAN single point with density of states (24 atoms, 225 k-points, 1,377-point k-mesh for the density of states, spin-polarised): 13 min on 16 vCPUs (Intel Xeon)."]}}